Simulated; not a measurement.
{"formula": "Rb3K3HgF8", "space_group": "R-3m", "property": "band gap", "method": {"name": "HSE06, without phonons or spin–orbit coupling, but for the values that name the coupling", "program": "dft"}, "notes": ["The change that spin–orbit coupling makes to the gap is from HSE06 made self-consistent with it.", "Coordinates of k are in the reciprocal axes of the conventional cell."], "values": {"band_gap_eV": 5.19, "gap_type": "indirect, but nearly direct", "valence_top_at": "zone-boundary point k = (0, 0.5, 1)", "conduction_bottom_at": "Γ", "least_direct_gap_eV": 5.21, "least_direct_gap_at": "Γ", "band_gap_with_spin_orbit_eV": 5.09, "least_direct_gap_with_spin_orbit_eV": 5.11}, "structure": {"cell": {"a": 7.605, "c": 19.161}, "sites": [["Rb", "9d", 0.5, 0, 0.5], ["K", "9e", 0.5, 0, 0], ["Hg", "3a", 0, 0, 0], ["F", "6c", 0, 0, 0.2552], ["F", "18h", 0.1465, 0.8535, 0.0684]], "relaxed_in": "r²SCAN", "starting_structure": "a calculated one from the Alexandria database"}, "ground_state": {"method": "r²SCAN", "program": "dft", "energy_above_hull_meV_per_atom": 14, "band_gap_eV": 3.88, "band_gap_with_spin_orbit_eV": 3.78, "magnetic_order": "none"}, "notes_on_the_results": {"on_the_method": {"known_error": "In our tests on ten ionic halides to which it gave 4 to 6 eV, HSE06 was 1.1 to 2.6 eV narrower than the measured band gap."}}, "run_times": {"this_property": ["HSE06 single point with band energies (15 atoms, 16 k-points, bands at 2 k-points): 14 s on 16 vCPUs (Intel Xeon).", "HSE06 single point (15 atoms, 16 k-points): 11 s on 16 vCPUs (Intel Xeon).", "HSE06+SOC single point (15 atoms, 16 k-points): 66 s on 16 vCPUs (Intel Xeon).", "Together these used 24 vCPU-minutes."]}}